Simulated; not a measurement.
{"series": "H, at the dangling bond that H129 leaves in a stack of SiO₂ on Si(110), and in stacks of the same bonding, by the channel's share of Ge", "what_changes": "the channel's share of Ge", "about": "These values are gathered from the members' own records, and the series may have further members that aren't given here. A pair of members is compared in the methods that have both. The methods disagree on it if two put it in opposite orders, each by more than any stated margin, and it's otherwise too close to tell if one is within that margin. Signs are counted likewise. A percentage is null where the mean size is within the margin. Agreement between methods doesn't show that they're right.", "quantities": [{"quantity": "the binding energy against the free atoms or radicals, in eV, with the Fermi level at mid-gap in the material that each member names", "methods_and_checks": [{"for": ["0%: a dangling bond on O, backed by one Si, with Si"], "about": "Plane-wave PAW DFT, with waves that fade out about a cutoff of 510 eV and end at 561, the one k-point (¼, ¼, ¼) and 0.01 eV of Gaussian smearing. The meta-GGA r²SCAN and the screened hybrid HSE06 each relaxed all the atoms, at a fixed lattice. The learned potential PET-MAD proposed the forms. Each defect is in its lowest held charge, and a group such as OH is whole unless a note says otherwise. A layer's band edges are calculated apart, in the same functional on a k-mesh, and lined up by the potential at its inner atoms. They are the bulk material's, and lack a thin layer's confinement, though a monolayer's are those of the lone sheet. A crystal's have r²SCAN's shift from spin–orbit coupling, which nothing else has, and a glass's lie in the tails of its bands. Against 10 measured activation energies of H₂'s reaction with dangling bonds and of the H's loss, with zero-point terms, HSE06 was 0.35 eV off on average (16% of their size). That missed our marks, but beat predicting no change between like cases. The others' mean misses were: HISS 0.36 eV (17%), r²SCAN 0.39 eV (18%). At the Si and Ge of a channel, its barriers counted from H₂ in the gas were on average 0.33 eV too low (21%), and its energies to free an H atom 0.48 eV too high (18%). Some of the measured barriers count from H₂ dissolved in the oxide, which could move that first error by 0.1 eV (6%) either way. Those are all in Si, SiGe, SiC or SiO₂, and no other material's, passivant's or step's energy was checked. r²SCAN's anharmonic X–H stretches were on average 2.6% from 12 measured ones, some of them on free surfaces. That failed our check, as it did no better between like cases than predicting no change. Against 10 measured levels of dangling bonds at Si and SiC under SiO₂, HSE06 was 0.58 eV off on average (28% of the gap). That failed our check, as it did no better between like cases than predicting no change. On Si its +1/0 levels were on average 0.31 eV too low (28%), and its 0/−1 levels 0.13 eV too high (12%). On SiC those of a C adatom over a second-layer C, which may not be the measured centre, were 2.01 eV too high (62%). Against 46 measured levels of main-group defects in bulk crystals, placed in the middle of such stacks' channels, HSE06 gave a value for 43, and was 0.13 eV off on average (7% of the gap). That missed our marks, but beat predicting no change between like cases. Against 24 measured levels of transition metals placed likewise, HSE06 was 0.18 eV off on average (13% of the gap). That passed our check. Against 9 measured levels in insulators, which are less surely assigned, HSE06 gave a value for 7, and was 0.54 eV off on average (8% of the insulator's calculated gap), mostly too low. That missed our marks, but beat predicting no change between like cases. Against 36 measured valence offsets at insulators, HSE06 was 0.73 eV off on average (36% of their size), mostly too low. That missed our marks, but beat predicting no change between like cases. HSE06's isotropic hyperfine couplings were a median of 22% from 9 measured ones. That missed our marks, but beat predicting no change between like cases. For SiO₂ on Si(110), the HSE06 barrier for holes from Si into amorphous SiO₂, as a mean over its interfaces, is 0.91 eV (20%) under the median of 4 laboratories' measurements. For SiO₂ on Si(110), the HSE06 barrier for electrons from the valence edge of Si into amorphous SiO₂, as a mean over its interfaces, is 0.33 eV (8%) under the median of 2 laboratories' measurements."}, {"for": ["25%: a dangling bond on O, backed by one Si, with Si₀.₇₅Ge₀.₂₅"], "about": "Plane-wave PAW DFT, with waves that fade out about a cutoff of 510 eV and end at 561, the one k-point (¼, ¼, ¼) and 0.01 eV of Gaussian smearing. The meta-GGA r²SCAN and the screened hybrid HSE06 each relaxed all the atoms, at a fixed lattice. The learned potential PET-MAD proposed the forms. Each defect is in its lowest held charge, and a group such as OH is whole unless a note says otherwise. A layer's band edges are calculated apart, in the same functional on a k-mesh, and lined up by the potential at its inner atoms. They are the bulk material's, and lack a thin layer's confinement, though a monolayer's are those of the lone sheet. A crystal's have r²SCAN's shift from spin–orbit coupling, which nothing else has, and a glass's lie in the tails of its bands. Against 10 measured activation energies of H₂'s reaction with dangling bonds and of the H's loss, with zero-point terms, HSE06 was 0.35 eV off on average (16% of their size). That missed our marks, but beat predicting no change between like cases. The others' mean misses were: HISS 0.36 eV (17%), r²SCAN 0.39 eV (18%). At the Si and Ge of a channel, its barriers counted from H₂ in the gas were on average 0.33 eV too low (21%), and its energies to free an H atom 0.48 eV too high (18%). Some of the measured barriers count from H₂ dissolved in the oxide, which could move that first error by 0.1 eV (6%) either way. Those are all in Si, SiGe, SiC or SiO₂, and no other material's, passivant's or step's energy was checked. r²SCAN's anharmonic X–H stretches were on average 2.6% from 12 measured ones, some of them on free surfaces. That failed our check, as it did no better between like cases than predicting no change. Against 10 measured levels of dangling bonds at Si and SiC under SiO₂, HSE06 was 0.58 eV off on average (28% of the gap). That failed our check, as it did no better between like cases than predicting no change. On Si its +1/0 levels were on average 0.31 eV too low (28%), and its 0/−1 levels 0.13 eV too high (12%). On SiC those of a C adatom over a second-layer C, which may not be the measured centre, were 2.01 eV too high (62%). Against 46 measured levels of main-group defects in bulk crystals, placed in the middle of such stacks' channels, HSE06 gave a value for 43, and was 0.13 eV off on average (7% of the gap). That missed our marks, but beat predicting no change between like cases. Against 24 measured levels of transition metals placed likewise, HSE06 was 0.18 eV off on average (13% of the gap). That passed our check. Against 9 measured levels in insulators, which are less surely assigned, HSE06 gave a value for 7, and was 0.54 eV off on average (8% of the insulator's calculated gap), mostly too low. That missed our marks, but beat predicting no change between like cases. Against 36 measured valence offsets at insulators, HSE06 was 0.73 eV off on average (36% of their size), mostly too low. That missed our marks, but beat predicting no change between like cases. HSE06's isotropic hyperfine couplings were a median of 22% from 9 measured ones. That missed our marks, but beat predicting no change between like cases."}], "members": [{"member": "0%: a dangling bond on O, backed by one Si, with Si", "note": "At mid-gap HSE06 has the charge −1 when bare, and 0 with the passivant.", "HSE06": 4.5, "HISS": 4.66, "r²SCAN": 4.38}, {"member": "25%: a dangling bond on O, backed by one Si, with Si₀.₇₅Ge₀.₂₅", "note": "At mid-gap HSE06 has the charge −1 when bare, and 0 with the passivant.", "HSE06": 4.33, "HISS": 4.47, "r²SCAN": 4.22}], "agreement": {"margin": 0.05, "all methods": {"on_each_member's_sign": {"agree": 2, "disagree": 0}, "on_each_pair's_order": {"agree": 1, "disagree": 0}}, "HISS against HSE06": {"on_each_member's_sign": {"agree": 2, "disagree": 0}, "on_each_pair's_order": {"agree": 1, "disagree": 0}, "mean_difference": 0.15, "mean_absolute_difference_as_percent_of_the_mean_size": 3.4, "mean_absolute_difference_in_changes_between_members_as_percent_of_their_mean_size": 11.8}, "r²SCAN against HSE06": {"on_each_member's_sign": {"agree": 2, "disagree": 0}, "on_each_pair's_order": {"agree": 1, "disagree": 0}, "mean_difference": -0.115, "mean_absolute_difference_as_percent_of_the_mean_size": 2.6, "mean_absolute_difference_in_changes_between_members_as_percent_of_their_mean_size": 5.9}}}, {"quantity": "the energy that passivation takes up, in eV, with atoms exchanged with their elements and the Fermi level at mid-gap in the material that each member names", "methods_and_checks": [{"for": ["0%: a dangling bond on O, backed by one Si, with Si"], "about": "Plane-wave PAW DFT, with waves that fade out about a cutoff of 510 eV and end at 561, the one k-point (¼, ¼, ¼) and 0.01 eV of Gaussian smearing. The meta-GGA r²SCAN and the screened hybrid HSE06 each relaxed all the atoms, at a fixed lattice. The learned potential PET-MAD proposed the forms. Each defect is in its lowest held charge, and a group such as OH is whole unless a note says otherwise. A layer's band edges are calculated apart, in the same functional on a k-mesh, and lined up by the potential at its inner atoms. They are the bulk material's, and lack a thin layer's confinement, though a monolayer's are those of the lone sheet. A crystal's have r²SCAN's shift from spin–orbit coupling, which nothing else has, and a glass's lie in the tails of its bands. Against 10 measured activation energies of H₂'s reaction with dangling bonds and of the H's loss, with zero-point terms, HSE06 was 0.35 eV off on average (16% of their size). That missed our marks, but beat predicting no change between like cases. The others' mean misses were: HISS 0.36 eV (17%), r²SCAN 0.39 eV (18%). At the Si and Ge of a channel, its barriers counted from H₂ in the gas were on average 0.33 eV too low (21%), and its energies to free an H atom 0.48 eV too high (18%). Some of the measured barriers count from H₂ dissolved in the oxide, which could move that first error by 0.1 eV (6%) either way. Those are all in Si, SiGe, SiC or SiO₂, and no other material's, passivant's or step's energy was checked. r²SCAN's anharmonic X–H stretches were on average 2.6% from 12 measured ones, some of them on free surfaces. That failed our check, as it did no better between like cases than predicting no change. Against 10 measured levels of dangling bonds at Si and SiC under SiO₂, HSE06 was 0.58 eV off on average (28% of the gap). That failed our check, as it did no better between like cases than predicting no change. On Si its +1/0 levels were on average 0.31 eV too low (28%), and its 0/−1 levels 0.13 eV too high (12%). On SiC those of a C adatom over a second-layer C, which may not be the measured centre, were 2.01 eV too high (62%). Against 46 measured levels of main-group defects in bulk crystals, placed in the middle of such stacks' channels, HSE06 gave a value for 43, and was 0.13 eV off on average (7% of the gap). That missed our marks, but beat predicting no change between like cases. Against 24 measured levels of transition metals placed likewise, HSE06 was 0.18 eV off on average (13% of the gap). That passed our check. Against 9 measured levels in insulators, which are less surely assigned, HSE06 gave a value for 7, and was 0.54 eV off on average (8% of the insulator's calculated gap), mostly too low. That missed our marks, but beat predicting no change between like cases. Against 36 measured valence offsets at insulators, HSE06 was 0.73 eV off on average (36% of their size), mostly too low. That missed our marks, but beat predicting no change between like cases. HSE06's isotropic hyperfine couplings were a median of 22% from 9 measured ones. That missed our marks, but beat predicting no change between like cases. For SiO₂ on Si(110), the HSE06 barrier for holes from Si into amorphous SiO₂, as a mean over its interfaces, is 0.91 eV (20%) under the median of 4 laboratories' measurements. For SiO₂ on Si(110), the HSE06 barrier for electrons from the valence edge of Si into amorphous SiO₂, as a mean over its interfaces, is 0.33 eV (8%) under the median of 2 laboratories' measurements."}, {"for": ["25%: a dangling bond on O, backed by one Si, with Si₀.₇₅Ge₀.₂₅"], "about": "Plane-wave PAW DFT, with waves that fade out about a cutoff of 510 eV and end at 561, the one k-point (¼, ¼, ¼) and 0.01 eV of Gaussian smearing. The meta-GGA r²SCAN and the screened hybrid HSE06 each relaxed all the atoms, at a fixed lattice. The learned potential PET-MAD proposed the forms. Each defect is in its lowest held charge, and a group such as OH is whole unless a note says otherwise. A layer's band edges are calculated apart, in the same functional on a k-mesh, and lined up by the potential at its inner atoms. They are the bulk material's, and lack a thin layer's confinement, though a monolayer's are those of the lone sheet. A crystal's have r²SCAN's shift from spin–orbit coupling, which nothing else has, and a glass's lie in the tails of its bands. Against 10 measured activation energies of H₂'s reaction with dangling bonds and of the H's loss, with zero-point terms, HSE06 was 0.35 eV off on average (16% of their size). That missed our marks, but beat predicting no change between like cases. The others' mean misses were: HISS 0.36 eV (17%), r²SCAN 0.39 eV (18%). At the Si and Ge of a channel, its barriers counted from H₂ in the gas were on average 0.33 eV too low (21%), and its energies to free an H atom 0.48 eV too high (18%). Some of the measured barriers count from H₂ dissolved in the oxide, which could move that first error by 0.1 eV (6%) either way. Those are all in Si, SiGe, SiC or SiO₂, and no other material's, passivant's or step's energy was checked. r²SCAN's anharmonic X–H stretches were on average 2.6% from 12 measured ones, some of them on free surfaces. That failed our check, as it did no better between like cases than predicting no change. Against 10 measured levels of dangling bonds at Si and SiC under SiO₂, HSE06 was 0.58 eV off on average (28% of the gap). That failed our check, as it did no better between like cases than predicting no change. On Si its +1/0 levels were on average 0.31 eV too low (28%), and its 0/−1 levels 0.13 eV too high (12%). On SiC those of a C adatom over a second-layer C, which may not be the measured centre, were 2.01 eV too high (62%). Against 46 measured levels of main-group defects in bulk crystals, placed in the middle of such stacks' channels, HSE06 gave a value for 43, and was 0.13 eV off on average (7% of the gap). That missed our marks, but beat predicting no change between like cases. Against 24 measured levels of transition metals placed likewise, HSE06 was 0.18 eV off on average (13% of the gap). That passed our check. Against 9 measured levels in insulators, which are less surely assigned, HSE06 gave a value for 7, and was 0.54 eV off on average (8% of the insulator's calculated gap), mostly too low. That missed our marks, but beat predicting no change between like cases. Against 36 measured valence offsets at insulators, HSE06 was 0.73 eV off on average (36% of their size), mostly too low. That missed our marks, but beat predicting no change between like cases. HSE06's isotropic hyperfine couplings were a median of 22% from 9 measured ones. That missed our marks, but beat predicting no change between like cases."}], "members": [{"member": "0%: a dangling bond on O, backed by one Si, with Si", "note": "At mid-gap HSE06 has the charge −1 when bare, and 0 with the passivant.", "HSE06": -2.23, "HISS": -2.4, "r²SCAN": -2.04}, {"member": "25%: a dangling bond on O, backed by one Si, with Si₀.₇₅Ge₀.₂₅", "note": "At mid-gap HSE06 has the charge −1 when bare, and 0 with the passivant.", "HSE06": -2.06, "HISS": -2.21, "r²SCAN": -1.88}], "agreement": {"margin": 0.05, "all methods": {"on_each_member's_sign": {"agree": 2, "disagree": 0}, "on_each_pair's_order": {"agree": 1, "disagree": 0}}, "HISS against HSE06": {"on_each_member's_sign": {"agree": 2, "disagree": 0}, "on_each_pair's_order": {"agree": 1, "disagree": 0}, "mean_difference": -0.16, "mean_absolute_difference_as_percent_of_the_mean_size": 7.5, "mean_absolute_difference_in_changes_between_members_as_percent_of_their_mean_size": 11.8}, "r²SCAN against HSE06": {"on_each_member's_sign": {"agree": 2, "disagree": 0}, "on_each_pair's_order": {"agree": 1, "disagree": 0}, "mean_difference": 0.185, "mean_absolute_difference_as_percent_of_the_mean_size": 8.6, "mean_absolute_difference_in_changes_between_members_as_percent_of_their_mean_size": 5.9}}}]}